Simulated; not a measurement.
{"formula": "ScMgZn17", "space_group": "R3m", "property": "optical response and colour of a metal", "method": {"name": "r²SCAN", "program": "dft", "known_error": "In our tests on 21 metals, its reflectance near 633 nm missed the measured one by 4 percentage points in the median, but by 19 to 28 in copper, TiN and AuAl₂, and in an earlier test by 38 in VN."}, "notes": ["The spectrum is that of independent particles, without local fields or spin–orbit coupling. The free electrons' damping isn't calculated, but taken as 0.1 eV. The transitions between bands are smeared by 0.1 eV, and their lifetimes, which would smooth peaks and dips, are left out.", "A reflectance is a flat surface's at normal incidence, and the colour is that of its mirror reflection in daylight. They and ε are means over polarisations. The film is free-standing and has that mean ε, and the sunlight is AM1.5G. The sphere is far smaller than the wavelength, and a value for a range is a mean over photon energy. The dip is the lowest clear local minimum from 390 to 750 nm, and its place is only rough.", "The lowest plasmon is taken as the first energy at which ε₁ rises through zero with an ε₂ under 2, or under 5 if that zero is sharp. The strongest peak of energy loss can lie far higher. Over 8 eV ε₁ often grazes zero, so the plasmon can be many eV wide, and another zero could have counted. Its energy hasn't been tested against measurement."], "values": {"unscreened_plasma_energy_of_free_electrons_eV": 4.26, "polarisation_of_plasmon_and_onset": "none, as they are those of the mean ε", "lowest_plasmon_eV": 12.37, "interband_onset_eV": null, "reflectance_percent": {"450 nm": 73, "550 nm": 69, "633 nm": 65, "650 nm": 64}, "permittivity_at_633_nm": {"ε1": -4.0, "ε2": 37}, "dip_in_reflectance": {"wavelength_nm": 670, "reflectance_percent": 63}, "interband_ε2": {"0.5 eV": 172, "0.75 eV": 103, "1 eV": 59, "1.25 eV": 41, "1.5 eV": 36, "2 eV": 38, "3 eV": 17, "5 eV": 3.5}, "plasmonic_quality_−ε1/ε2_at_633_nm": 0.11, "colour_CIELAB": {"L*": 86, "a*": -1, "b*": -3, "C*": 4}, "sunlight_absorbed_by_an_opaque_piece_percent": 28, "daylight_through_a_10_nm_film_percent": 10, "width_of_hyperbolic_range_eV": 0.0, "absorption_of_a_small_sphere_in_water_um2_per_um3": {"400 to 700 nm": 7.8, "700 to 1350 nm": 3.3}, "mean_interband_ε2_from_800_to_2500_nm": 75}, "structure": {"cell": {"a": 8.748, "c": 12.951}, "sites": [["Sc", "3a", 0, 0, -0.0004], ["Mg", "3a", 0, 0, 0.3023], ["Zn", "3a", 0, 0, 0.5632], ["Zn", "3a", 0, 0, 0.7662], ["Zn", "9b", 0.1612, 0.8388, 0.1508], ["Zn", "9b", 0.1684, 0.8316, 0.5012], ["Zn", "9b", 0.1691, 0.8309, 0.8443], ["Zn", "18c", 0.0298, 0.3608, 0.3322]], "relaxed_in": "r²SCAN", "starting_structure": "a calculated one from the Alexandria database"}, "ground_state": {"method": "r²SCAN", "program": "dft", "energy_above_hull_meV_per_atom": 22, "magnetic_order": "none"}, "notes_on_the_results": {"notes": ["With the transitions between bands, the lowest plasmon lies at 12.37 eV, where the mean ε₁ rises through zero and ε₂, with the free electrons' part, is 0.68.", "The mean ε₂ of the transitions between bands is already over 1 at 0.3 eV, the lowest energy that is looked at, so no onset is given. A clear window, in which it stays under 1 just above the plasmon, is looked for only where the plasmon lies under 5 eV.", "At 633 nm, depending on the polarisation, it reflects 64% across c and 66% along c, a contrast of 2 points.", "The absorption of a small sphere of it in water has no strong, clear peak between 0.5 and 5 eV, but rises to 65 μm² per μm³ by 5 eV. The sphere's plasmon needs ε₁ near −3.5 and a small ε₂.", "From 0.3 eV, the lowest energy that is looked at, to 0.41 eV, ε₁ is negative for one polarisation and positive for another. But to count as hyperbolic it has to be larger in size than ε₂ in both, and no such range is 0.05 eV wide. Within that stretch it comes nearest at 0.35 eV, where ε is −56 + 240i across c and 14 + 251i along c."]}, "run_times": {"this_property": ["r²SCAN single point with independent-particle optics (19 atoms, 200 k-points, 206 bands, k·p interpolation between the k-points): 2.5 min on 4 vCPUs (AMD EPYC)."]}}